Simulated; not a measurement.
{"formula": "CaTi2Ir3", "space_group": "P4/mmm", "property": "Mössbauer parameters", "of": {"nucleus": "193Ir"}, "method": {"name": "r²SCAN", "program": "dft", "known_error": "These runs use's own PAW data, which differ from the ground state's."}, "notes": ["Spin–orbit coupling is left out, which can move the gradients at and beside Ir. In our tests it moved some heavy elements' by next to nothing, and Bi's in Bi₂Se₃ by over half."], "caution": "Some of these results are doubtful; see the notes after them.", "values": {"sites": {"Ir1": {"isomer_shift_mm_per_s": 1.04, "quadrupole_splitting_mm_per_s": -0.28, "Vzz_1e21_V_per_m2": -1.82, "asymmetry": 0, "Vzz_axis": "along c"}, "Ir2": {"isomer_shift_mm_per_s": 1.38, "quadrupole_splitting_mm_per_s": 0.19, "Vzz_1e21_V_per_m2": 1.23, "asymmetry": 0, "Vzz_axis": "along c"}}, "mean_isomer_shift_mm_per_s": 1.27}, "structure": {"cell": {"a": 3.055, "c": 10.632}, "sites": [["Ca", "1a", 0, 0, 0], ["Ti", "2g", 0, 0, 0.3421], ["Ir", "1d", 0.5, 0.5, 0.5], ["Ir", "2h", 0.5, 0.5, 0.2115]], "relaxed_in": "r²SCAN", "starting_structure": "a calculated one from the Alexandria database"}, "ground_state": {"method": "r²SCAN", "program": "dft", "energy_above_hull_meV_per_atom": 0, "magnetic_order": "none"}, "notes_on_the_results": {"notes": ["The parameters are for atoms at rest. Velocities are for the γ ray of 73 keV. The splitting has the sign of eQVzz, for the ground level's tabulated quadrupole moment Q of +751 mb (Stone, IAEA, INDC(NDS)-0833, 2021). A site's number counts its element's sites in the structure's order.", "At Ir1, a coarser mesh of k-points changes the quadrupole splitting by 0.03 mm/s.", "At Ir2, a coarser mesh of k-points changes the quadrupole splitting by 0.04 mm/s.", "By Löwdin's projections in the DFT code, Ir1's d orbitals hold 8.04 electrons, and dxy + dx²−y² − (dxz + dyz)/2 − dz² is −0.08, with z along the axis of Vzz; Ir2's d orbitals hold 8.04 electrons, and dxy + dx²−y² − (dxz + dyz)/2 − dz² is −0.17, with z along the axis of Vzz. These counts move charge from anions to cations, so they compare only between sites with like neighbours, and to about 0.03 electron. A positive imbalance makes Vzz more positive, but uneven p orbitals, which aren't counted, often outweigh it.", "The isomer shift is against Ir metal, from the density at the nucleus by a straight line that is fitted to the measured shifts of 7 sites. So few sites make the known error itself unsure, and five of them are complex ions, which we calculated in salts of our own choice."]}, "run_times": {"this_property": ["r²SCAN single point with electric field gradients (6 atoms, 3,920 k-points): 80 s on 4 vCPUs (Intel Xeon).", "r²SCAN single point with electric field gradients on a coarser k-mesh as a check (6 atoms, 1,800 k-points): 26 s on 4 vCPUs (Intel Xeon).", "r²SCAN single point (6 atoms, 864 k-points): 16 s on 4 vCPUs (AMD EPYC).", "Together these used 8.1 vCPU-minutes."]}}